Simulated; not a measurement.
{"formula": "AsS2", "space_group": "C2", "property": "band gap under pressure", "method": {"name": "r²SCAN+rVV10, from cells of slightly less and more volume with the shape and atoms relaxed, at 0 K", "program": "dft", "known_error": "In our tests of r²SCAN on nine mostly stiff crystals without moments, the gap's dE/d ln V was on average 1.0 eV from the measured one and its dE/dP 7 meV per GPa, though a soft crystal's error per GPa can be many times that."}, "notes": ["Its molecules, chains or layers are only weakly bound to one another, so the modulus, and any slope per GPa, is rough.", "The remaining notes are on the crystal's structure and ground state.", "The gap in r²SCAN+rVV10 is typically 20 to 30% too narrow, by our tests."], "structure": {"cell": {"a": 14.36, "b": 4.114, "c": 11.344, "beta": 122.79}, "sites": [["As", "4c", 0.1321, 0, 0.4415], ["As", "4c", 0.1837, 0.9013, 0.0598], ["S", "4c", 0.031, 0.2404, 0.9368], ["S", "4c", 0.0848, 0.3411, 0.5635], ["S", "4c", 0.1711, 0.7656, 0.8589], ["S", "4c", 0.207, 0.3655, 0.3583]], "relaxed_in": "r²SCAN+rVV10", "starting_structure": "a calculated one from the Open Quantum Materials Database"}, "values": {"gap_slope_with_pressure_meV_per_GPa": -98.6, "gap_slope_with_log_volume_eV": 1.48, "least_direct_gap_slope_with_log_volume_eV": 1.63, "hydrostatic_bulk_modulus_GPa": 15.0}, "ground_state": {"method": "r²SCAN+rVV10", "program": "dft", "energy_above_hull_meV_per_atom": 16, "band_gap_eV": 1.87, "magnetic_order": "none"}, "notes_on_the_results": {"notes": ["With 2% less and more volume (steps of 0.02 in ln V), and the shape and atoms relaxed, the pressure changes by +0.32 and −0.28 GPa, which is a bulk modulus of 15.0 GPa. Each 1% of volume changes a by −0.03%, b by 0.47% and c by 0.34%, and the angles too.", "The r²SCAN+rVV10 gap changes by −28 meV when squeezed and by +31 meV when stretched, so dE/d ln V is 1.48 eV and dE/dP is −98.6 meV per GPa.", "The least direct gap changes by −33 meV when squeezed and by +32 meV when stretched, so its dE/d ln V is 1.63 eV and its dE/dP is −108.6 meV per GPa."]}, "run_times": {"this_property": ["r²SCAN+rVV10 relaxation in a fixed cell, 9 runs (12 atoms, 144 k-points): from 13 s (1 step) to 35 s (5 steps) on 16 vCPUs (AMD EPYC), summing to 4.0 min.", "r²SCAN+rVV10 single point with band energies, 3 runs (12 atoms, 36 k-points, bands at 63 k-points): 10 to 17 s each on 16 vCPUs (AMD EPYC), summing to 37 s.", "Together these used 73 vCPU-minutes."]}}